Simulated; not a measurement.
{"formula": "C5H2N2O6U", "space_group": "C2/c", "property": "refractive index and optical absorption", "method": {"name": "r²SCAN+rVV10 by independent particles, moved to HSE06's gap, without excitons, local fields, phonons or spin–orbit coupling", "program": "dft", "known_error": "In our tests on 54 crystals with direct gaps over 1.2 eV, it missed the refractive index measured below the gap by 3% on average, while Abbe numbers were about a quarter too high, and absorption near the edge was often only half the measured."}, "notes": ["Local fields would lower the index and the absorption most for light polarised perpendicular to its layers. In our tests on four layered semiconductors, that index less the one within the layers was 0.2 to 0.6 too high, so a large birefringence may be half the real one, and a small one many times too small or of the wrong sign. With an empty 5f shell, the real absorption can begin far under HSE06's gap. UO₃'s begins about 1 eV under it (Wei et al., Chem. Sci. 16, 6744, 2025), and uranyl salts absorb from 2.5 eV (Skrodzki et al., Sci. Rep. 8, 11629, 2018), though our HSE06 gives UO₂F₂ a gap of 5.0 eV. If p, d or f levels of uranium form a band edge, spin–orbit coupling mixes them, which can brighten a weak or forbidden transition, though not one that parity forbids, and can shrink the spread between polarisations. r²SCAN+rVV10 misplaces the f levels of uranium, so the transitions from or to them are unreliable.", "The onsets share the error of HSE06's gap.", "Coordinates of k are in the reciprocal axes of the conventional cell.", "The remaining notes are on the crystal's structure and ground state.", "Where empty 5f levels set the gap, that in r²SCAN+rVV10 can be far narrower than a hybrid functional's, and we haven't tested it against measurement.", "With spin–orbit coupling a gap in r²SCAN+rVV10 is usually too narrow, so it needn't be nearer the real one than the gap without."], "caution": "Some of these results are doubtful; see the notes after them.", "structure": {"cell": {"a": 19.974, "b": 6.759, "c": 13.601, "beta": 123.8}, "sites": [["U", "8f", 0.1308, 0.0913, 0.4955], ["C", "8f", 0.0986, 0.4924, 0.1284], ["C", "8f", 0.1121, 0.387, 0.7885], ["C", "8f", 0.1204, 0.2376, 0.7266], ["C", "8f", 0.1227, 0.4038, 0.9036], ["C", "8f", 0.1343, 0.0244, 0.742], ["O", "8f", 0.0247, 0.0644, 0.4069], ["O", "8f", 0.1143, 0.4246, 0.4321], ["O", "8f", 0.1347, 0.0675, 0.3233], ["O", "8f", 0.1394, 0.2528, 0.9678], ["O", "8f", 0.1435, 0.0592, 0.1672], ["O", "8f", 0.2366, 0.1176, 0.5841], ["N", "8f", 0.0976, 0.4462, 0.2229], ["N", "8f", 0.1121, 0.3159, 0.6276], ["H", "8f", 0.0918, 0.3851, 0.0652], ["H", "8f", 0.0998, 0.3055, 0.2528]], "relaxed_in": "r²SCAN+rVV10", "starting_structure": "a measured one from the Crystallography Open Database"}, "values": {"refractive_index_at_long_wavelengths": 1.82, "electronic_permittivity": 3.32, "refractive_index_at_589_nm": 1.87, "refractive_index_at_589_nm_by_polarisation": {"perpendicular to the bc plane": 1.69, "along b": 1.94, "along c": 1.97}, "birefringence_at_long_wavelengths": 0.231, "birefringence_at_589_nm": 0.276, "abbe_number": 22, "onset_of_direct_absorption_at_1_per_μm_eV": 3.62, "onset_above_band_gap_eV": 0.0, "onset_of_direct_absorption_at_10_per_μm_eV": 4.44, "direct_absorption_at_589_nm_per_μm": 0, "efficiency_of_an_ideal_solar_cell_0.5_μm_thick_by_direct_absorption_percent": 0.8}, "ground_state": {"method": "r²SCAN+rVV10", "program": "dft", "energy_above_hull_meV_per_atom": 121, "magnetic_order": "none"}, "notes_on_the_results": {"notes": ["Every transition is moved up by 1.33 eV, which makes the least direct gap 3.61 eV, as in HSE06. That is also its band gap.", "The transition across r²SCAN+rVV10's least direct gap, at the zone-boundary point k = (1, 0, 0), is weak: its Kane energy 2|p|²/m is 0.04 eV, as a mean over polarisations. That is summed over the 2 transitions within about 0.03 eV of the lowest. The first transition at that point whose mean Kane energy is 1 eV or more lies 1.69 eV higher.", "Some polarisation reaches 1 per μm at 3.61 eV, and at 4.84 eV all of them do, a spread of 1.23 eV. The first polarisation lies at 4° from c and the last perpendicular to the bc plane, 86° apart. In between, the strongest absorption falls back to 1.3 per μm, at 4.21 eV.", "Up to 11 eV, the mean ε₂, smoothed by 0.1 eV, has peaks of 0.43 at 3.8 eV, 4.8 at 5.3 eV, 4.1 at 6.7 eV and 3.2 at 9.2 eV.", "Spin–orbit coupling, which is left out, narrows the least direct gap by 0.08 eV, and may move the onsets by as much.", "A uranyl group also absorbs light from about 2.5 eV (Skrodzki et al., 2018, Sci. Rep. 8, 11629), by an excitation within the group, which a band gap leaves out.", "The remaining notes are on the crystal's structure and ground state.", "The ground state's band edges weren't searched for again with spin–orbit coupling, so its gap with that may be too wide."]}, "run_times": {"this_property": ["HSE06 single point with band energies (64 atoms, 16 k-points, bands at 3 k-points): 6.5 min on 32 vCPUs (AMD EPYC).", "r²SCAN+rVV10 single point with independent-particle optics (64 atoms, 24 k-points, 384 bands, k·p interpolation between the k-points): 79 s on 16 vCPUs (AMD EPYC).", "r²SCAN+rVV10 single point with independent-particle optics (64 atoms, 24 k-points, 1 k-point for the optics, 135 empty bands): 63 s on 16 vCPUs (AMD EPYC).", "Together these used 4.1 vCPU-hours."]}}